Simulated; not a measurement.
{"formula": "Cs2PdF5", "space_group": "P4/mmm", "property": "relaxed structure and formation energy", "method": {"name": "r²SCAN", "program": "dft", "known_error": "On oxides and halides in our tests, it missed measured formation enthalpies by 0.07 eV per atom and volumes by 1% on average. Its competing phases and elements may have used any of our builds. Put on one zero, their energies agreed within 0.13 meV per atom in nine of ten, but about one magnetic run in fifty ended in another state."}, "notes": ["A learned potential took the relaxation's first steps, and DFT finished it. No distortion of lower symmetry was looked for, except any that an order of spins or orbitals brings, so the crystal may be unstable against one.", "The hull is built from a list of measured and predicted phases of these elements, in the same method. Most of those were relaxed by a learned potential and then loosely by DFT, which in a few left the potential's cell as it was.", "In our tests the cohesive energies of 22 transition metals missed by 0.4 eV per atom on average, and a compound carries its elements' errors in proportion.", "A label such as F1 counts that element's sites, in the structure's order.", "The formation energy is relative to bcc Cs, fcc Pd (ferromagnetic in r²SCAN, unlike the real metal; the moments lower that metal by about 10 meV per Pd atom) and F₂ molecules.", "Our list of phases has no other structure of this formula, so none was compared.", "Its gap is called direct or indirect in the zone of the magnetic cell, which is twice as large as the crystal's primitive cell and folds its bands.", "r²SCAN can choose the wrong magnetic order, or give one to a crystal that really has none."], "caution": "Some of these results are doubtful; see the notes after them.", "values": {"formation_energy_eV_per_atom": -2.377, "energy_above_hull_meV_per_atom": 0, "cohesive_energy_eV_per_atom": 3.61, "band_gap_eV": 1.21, "gap_is_direct": true, "least_direct_gap_eV": 1.21, "density_g_per_cm3": 4.4, "volume_Å3_per_atom": 22.05, "magnetic_order": "antiferromagnetic", "kind_of_order_is_decided_in_this_method": true, "net_moment_μB_per_formula_unit": 0.0, "dimensions_of_bonding": 3, "is_polar": false, "nearest_neighbours_Å": {"Pd–F": 1.96, "Cs–F": 3.14}, "neighbours": {"Cs": "10 F (8 at 3.14 and 2 at 3.20 Å)", "Pd": "6 F (4 at 1.96 and 2 at 2.16 Å) [PdF₆ octahedron]", "F1": "2 Pd at 2.16 Å (180° apart) and 4 Cs at 3.20 Å", "F2": "1 Pd at 1.96 Å and 4 Cs at 3.14 Å"}, "shortest_distances_of_other_pairs_Å": {"Cs–Pd": 3.86}, "lowest_mixture_of_other_formulas": [{"formula": "Cs2PdF6", "space_group": "Fm-3m", "share_of_atoms": 0.562, "formation_energy_eV_per_atom": -2.358, "structure_is_from": "the Materials Project"}, {"formula": "Cs2PdF4", "space_group": "P4/mmm", "share_of_atoms": 0.438, "formation_energy_eV_per_atom": -2.384, "structure_is_from": "OQMD"}], "energy_above_that_mixture_meV_per_atom": -8}, "structure": {"cell": {"a": 6.396, "c": 4.312}, "sites": [["Cs", "2e", 0, 0.5, 0.5], ["Pd", "1a", 0, 0, 0], ["F", "1b", 0, 0, 0.5], ["F", "4j", 0.217, 0.217, 0]], "relaxed_in": "r²SCAN", "before_relaxation": {"source": "a calculated one from the Alexandria database", "space_group": "P4/mmm", "cell": {"a": 6.509, "c": 4.367}, "sites": [["Cs", "2e", 0, 0.5, 0.5], ["Pd", "1a", 0, 0, 0], ["F", "1b", 0, 0, 0.5], ["F", "4j", 0.2169, 0.2169, 0]]}}, "notes_on_the_results": {"notes": ["Through its 6 F, Pd shares corners with 2 Pd (Pd–F–Pd 180°). That count leaves out Cs.", "The relaxed crystal is itself among the listed phases, one from Alexandria.", "Without a U, the gap in r²SCAN of a compound with moments on an open d shell can be several times too narrow."]}, "run_times": {"relaxation_and_ground_state": ["The learned potential PET-MAD, first guess at the structure, which DFT may not use (8 atoms): 14 s on 4 vCPUs (AMD EPYC).", "r²SCAN single point, 13 runs: from 8 s (8 atoms, 48 k-points, spin-polarised) to 24 s (16 atoms, 64 k-points, spin-polarised, light settings) on 4 vCPUs (Intel Xeon), summing to 3.2 min.", "r²SCAN relaxation, 2 runs (8 atoms, 192 k-points, 5 steps): 14 to 20 s each on 4 vCPUs (Intel Xeon).", "r²SCAN relaxation, 2 runs (spin-polarised, 5 steps): 15 s (16 atoms, 5×5×5 k-mesh) and 16 s (8 atoms, 192 k-points) on 16 vCPUs (Intel Xeon).", "r²SCAN single point (16 atoms, 5×5×5 k-mesh, spin-polarised): 65 s on 16 vCPUs (Intel Xeon).", "r²SCAN relaxation (16 atoms, 5×5×5 k-mesh, spin-polarised, 4 steps): 69 s on 16 vCPUs (Intel Xeon).", "r²SCAN single point with band energies, 2 runs (16 atoms, 5×5×5 k-mesh, spin-polarised): 18 s (bands at 38 k-points) and 26 s (bands at 46 k-points) on 16 vCPUs (Intel Xeon).", "Together these used 72 vCPU-minutes."]}}